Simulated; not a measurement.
{"formula": "NbNi3", "space_group": "Pmmn", "property": "relaxed structure and ground state", "method": {"name": "r²SCAN+D3", "program": "dft", "in_general": "The crystal is relaxed with density functional theory in a plane-wave PAW code, using r²SCAN+D3, with spin. That is r²SCAN, a meta-GGA functional, with the D3(BJ) correction for dispersion forces. DFT starts from a learned potential's guess (PET-MAD or PET-OMat) where that lies near the starting structure, and from the starting structure too where the guess goes far. A few collinear magnetic orders are tried wherever a moment survives, and the relaxation keeps the starting symmetry unless such an order lowers it. All this is at 0 K, for perfectly ordered crystals, without zero-point energy, spin–orbit coupling or a Hubbard U. D3 adds an attraction between pairs of atoms, whose strength goes by their elements and their numbers of neighbours. It is used with Becke–Johnson damping and without its three-body term. D4 has one, but its pair terms differ too, since they depend on charges and have other fitted numbers. In the binding between layers, chains or molecules, that difference outweighed the triples in about half of 38 crystals that we compared. For some elements the pairs' strength can change abruptly with the number of neighbours, which put steps of up to 75 meV per atom in the energies of their measured crystals as we scaled the cells. Such steps turned up with Cr, Mn, Fe, Co, Ni, Ge, Mo, Tc, Ru, Pd, In, Sn, W, Re, Tl and Pb, though seldom with some of them."}, "notes": ["The dispersion term of r²SCAN+D3 can change abruptly with an atom's number of neighbours. As we scaled measured crystals' cells, this put steps of up to 15 meV per atom in the energies of some with Ni. We didn't check this crystal or its elements' references for such a step. One could make its cell and energy wrong."], "structure": {"origin_choice": 2, "cell": {"a": 4.194, "b": 5.037, "c": 4.49}, "sites": [["Nb", "2a", 0.25, 0.25, 0.1508], ["Ni", "2b", 0.25, 0.75, 0.1834], ["Ni", "4e", 0.25, 0.001, 0.6583]], "relaxed_in": "r²SCAN+D3", "starting_structure": "a measured one from the Crystallography Open Database", "before_relaxation": {"space_group": "Pmmn", "origin_choice": 2, "cell": {"a": 4.25, "b": 5.11, "c": 4.54}, "sites": [["Nb", "2a", 0.25, 0.25, 0.167], ["Ni", "2b", 0.25, 0.75, 0.167], ["Ni", "4e", 0.25, 0, 0.667]]}}, "values": {"volume_Å3_per_atom": 11.86, "density_g_per_cm3": 9.42, "formation_energy_eV_per_atom": -0.289, "band_gap_eV": 0.0, "magnetic_order": "none"}, "measured": ["Measured at an unlisted temperature: a = 4.250 Å, b = 5.110 Å and c = 4.540 Å (Zhurnal Neorganicheskoi Khimii 3, 1626, 1958; COD 1522733). The relaxed volume is 3.8% smaller. In the measured cell, the relaxed fractional coordinates put every atom within 0.08 Å of its measured place."], "notes_on_the_results": {"notes": ["Relaxed NbNi₃: space group Pmmn, 8 atoms in the primitive cell, 11.86 Å³ per atom, 9.42 g/cm³", "Neighbours: Nb has 12 Ni at 2.52 to 2.60 Å [anticuboctahedron]. Ni1 has 8 Ni (2 at 2.48, 4 at 2.54 and 2 at 2.68 Å) and 4 Nb (2 at 2.52 and 2 at 2.58 Å) [anticuboctahedron]. Ni2 has 8 Ni at 2.48 to 2.68 Å and 4 Nb (1 at 2.54, 2 at 2.59 and 1 at 2.60 Å) [anticuboctahedron]. The shortest Nb–Nb distance is 3.55 Å.", "Formation energy: −0.289 eV per atom, from bcc Nb (space group Im-3m) and ferromagnetic fcc Ni (space group Fm-3m).", "Magnetism: no moments. No lower state came from starting with parallel or opposed spins.", "Band gap (r²SCAN+D3): none, so it is a metal. The density of states at the Fermi level, averaged over about 0.1 eV, is 0.62 per eV per atom."]}, "run_times": {"this_calculation": ["r²SCAN+D3 single point, 11 runs (8 atoms): from 9 s to 51 s (both of those: 336 k-points, spin-polarised, light settings) on 4 vCPUs, summing to 4.5 min.", "r²SCAN+D3 single point (16 atoms, 168 k-points, spin-polarised, light settings): 13 s on 16 vCPUs (Intel Xeon).", "r²SCAN+D3 relaxation, 2 runs (8 atoms): 6 s (420 k-points, 6 steps) and 11 s (896 k-points, 4 steps) on 16 vCPUs (AMD EPYC).", "r²SCAN+D3 single point with band energies (8 atoms, 490 k-points, bands at 380 k-points): 7 s on 16 vCPUs (AMD EPYC).", "s-dftd3, D3 dispersion energies at several volumes (8 atoms): 1 s on 4 vCPUs (Intel Xeon).", "Together these used 28 vCPU-minutes."]}}